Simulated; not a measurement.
{"formula": "Sr2ZrPt7Ge3", "space_group": "I-4m2", "property": "orbital make-up of the electronic states", "method": {"name": "r²SCAN, with Löwdin's projections of the states", "program": "our DFT code", "known_error": "In our tests on 61 crystals, our DFT code and VASP agreed within 0.05 eV on a centre and 1 point on a share nine times in ten, but another choice of orbitals often changes a share by 10 to 60% of itself, and typically moves a centre by 0.1 eV, or by 0.3 for an early metal's d and 0.7 for a metal's p."}, "notes": ["Our DFT code projects the states on free atoms' orbitals, made orthogonal by Löwdin's method, and our own script averages over energy, so counts and shares are approximate.", "A shell's centre is the mean energy of the middle 80% of its filled states, over all its element's atoms, and its marks are the means around their 10% and 90% points. Its count includes its share of the bonds, so a formally empty shell has one too.", "Energies are from the Fermi level, and states are counted down to −12 eV, or −17 for Zr 4d, Ge 4s and Ge 4p. A shell may have gaps between its marks, so its centre is a mean and needn't be a level. Weight in a distant band can pull a mark far out, and the centre too.", "Densities of states are of both spins, and are converged to about 5%, except beside narrow peaks and in dips. Those at the Fermi level are averaged over about 0.1 eV, so beside a steep edge they take in its tail.", "The rest of the states lies in shells that aren't named, such as most elements' outer s, or in no orbital, as between the atoms. Most metals' empty p shells aren't projected on, so their neighbours' counts and shares take in part of that weight.", "The empty d shell of Sr is projected on for the shares, and not for the counts.", "The d shell of Sr is wide enough to take in part of the neighbours' states, so its weight at the Fermi level can be too high.", "These states are calculated without spin–orbit coupling, which would split Pt 5d."], "structure": {"cell": {"a": 4.119, "c": 29.263}, "sites": [["Sr", "4e", 0, 0, 0.1651], ["Zr", "2a", 0, 0, 0], ["Pt", "2b", 0, 0, 0.5], ["Pt", "4e", 0, 0, 0.2967], ["Pt", "4f", 0, 0.5, 0.0672], ["Pt", "4f", 0, 0.5, 0.5675], ["Ge", "2c", 0, 0.5, 0.25], ["Ge", "4e", 0, 0, 0.3828]], "relaxed_in": "r²SCAN", "starting_structure": "a calculated one, made by putting other elements into a structure from the Materials Project or the Crystallography Open Database and relaxing it with the learned potential PET-OMat"}, "values": {"filled_shells": {"Zr 4d": {"electrons_per_atom": 2.9, "centre_eV": -3.87, "lower_mark_eV": -6.3, "upper_mark_eV": -1.1}, "Pt 5d": {"electrons_per_atom": 9.0, "centre_eV": -3.72, "lower_mark_eV": -5.9, "upper_mark_eV": -2.0}, "Ge 4s": {"electrons_per_atom": 1.5, "centre_eV": -9.2, "lower_mark_eV": -10.7, "upper_mark_eV": -2.8}, "Ge 4p": {"electrons_per_atom": 3.1, "centre_eV": -3.67, "lower_mark_eV": -6.2, "upper_mark_eV": -0.6}}, "states_at_the_fermi_level_per_eV_per_atom": 0.37, "mean_states_per_eV_per_atom_in_ranges_from_the_fermi_level": {"−1.5 to 0 eV": 0.38, "−0.3 to 0 eV": 0.31, "0 to 0.3 eV": 0.39, "0 to 1.5 eV": 0.44}, "shares_at_the_fermi_level_percent": {"Pt 5d": 42, "Ge 4p": 30, "Sr 4d": 11, "Zr 4d": 5, "Ge 4s": 2, "the rest": 11}, "states_at_the_fermi_level_per_eV_per_atom_of_its_element": {"Sr 4d": 0.26, "Zr 4d": 0.22, "Pt 5d": 0.29, "Ge 4s": 0.036, "Ge 4p": 0.48}}, "ground_state": {"method": "r²SCAN", "program": "our DFT code", "energy_above_hull_meV_per_atom": 3, "magnetic_order": "none"}, "notes_on_the_results": {"notes": ["Within 1.5 eV of the Fermi level the density of states, per eV and atom and averaged over about 0.1 eV, is highest (0.61) at −1.45 eV. Within 1.5 eV of the Fermi level it is lowest (0.25) at −0.55 eV."]}, "run_times": {"this_property": ["Our DFT code, r²SCAN single point with density of states, 2 runs (13 atoms, 9×9×9 k-mesh, 16×16×16 k-mesh for the density of states): 1.9 to 2.3 min each on 16 vCPUs (AMD EPYC).", "Of these, the runs added for the analysis of the shells (methods run: r²SCAN) used 31 vCPU-minutes.", "Of these, the runs added for the analysis of the Fermi level (methods run: r²SCAN) used 36 vCPU-minutes.", "A calculation may also rest on runs that weren't added for it."]}}